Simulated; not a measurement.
{"fragment": "SiHCl2", "formula": "SiHCl2", "covered_by": "Si*, 14 in the cell, or 13.4 a nm²", "face": "δ-Ni₂Si(100)", "about": "Part of a network of reactions for the thermal atomic layer deposition of Ni2Si on itself. The slab was cut from the crystal at rev-vdW-DF2's lattice (a = 5.016, b = 3.715, c = 7.040 Å), and is 6.9 Å thick, with its lowest 44% of atoms held and Ni outermost. In rev-vdW-DF2 it had the lowest surface energy, by only 1 to 3%, of 57 endings of 9 low-index faces that aren't polar, each in its smallest cell, at chemical potentials midway between those of the film's equilibria with its two neighbouring solids. In rev-vdW-DF2's tests of this slab with Cl, CO and an adatom, a finer k-mesh than the energies' moved an energy of adsorption by up to 0.007 eV (0.5%), a wider cell (where the site was the same) by 0.009 eV (0.7%), and more held layers by 0.07 eV (5.0%), where the percentages are of those energies' mean size. The film is taken to be this form of the crystal, though it may grow in another, or be amorphous.", "method": "Plane-wave PAW DFT in our DFT code. rev-vdW-DF2 made the structures and vibrations, from starts that learned potentials proposed, and r²SCAN+rVV10, optB88-vdW and RPBE are single points on those structures. optB88-vdW is close kin to rev-vdW-DF2, so their agreement shows little. RPBE has no dispersion, so it binds large fragments too weakly, to the slab and to each other. A star marks what is adsorbed. Energies are electronic, with no zero-point energy unless they say so. PET-MAD ran with D3 dispersion. The slab is Ni48Si24, with its lowest 32 atoms held, in a cell of 1.05 nm² by 25 Å, with a dipole correction. Its k-mesh is 2×2 shifted for structures and 3×3 for energies, which are extrapolated from a Gaussian smearing of 0.2 eV. Each energy had a search for lower electronic states. rev-vdW-DF2's also tested for a magnet, and the other methods have spin only where it found one. In a bond or a structure the slab's atoms are marked (s) and the layer's (l), and z is from the slab's highest atom under the layer alone. Atoms count as bonded within 1.22 times the sum of their covalent radii plus 0.1 Å, and hollows of different stacking aren't told apart. Wavenumbers are with the slab held still, so by the reduced mass the stretch of a bond to one of its atoms is too low, by up to about half where that atom is much the lighter. The layer is held still too, so the stretch of a heavy atom's bond to one of its light atoms can be several times too low. The layer serves as the surface. Its atoms stay near their places in the lowest arrangement found in which all touch the slab, and none of the slab's moves by over about 1.8 Å. Each energy is taken against that layer alone. Whatever the equation names is added to the whole layer. Whether such a layer would form, or last at a process's temperature, isn't tested here.", "the_layer_alone_in_rev-vdW-DF2": {"copies_by_their_bonds": {"Si to 2 Ni": 4, "Si to 3 Ni and 2 Si": 4, "Si to 2 Ni and 1 Si": 2, "Si to 3 Ni and 1 Si": 2, "Si to 1 Ni": 2}, "contacts_of_bonding_length_between_copies": {"Si–Si": 18}}, "known_errors": ["Against 9 binding energies of H, O and small molecules on Ru, Rh and Ir, derived from measurements, the mean absolute error was 0.33 eV (29% of the mean size) in rev-vdW-DF2, 0.49 (43%) in r²SCAN+rVV10, 0.33 (29%) in optB88-vdW and 0.29 (25%) in RPBE. In rev-vdW-DF2, all of them were too strong. RPBE's error is mostly that of NH₃ and two alkanes, which it binds too weakly or not at all. In rev-vdW-DF2, 7 differences between them of over 0.2 eV (0.61 on average) were 25% off, and 100% had the right sign. So rev-vdW-DF2 missed our pass mark (0.2 eV and 25%, with differences under 50% off and 85% right in sign). Trends between faces are barely tested. No measured case had a halogen, a precursor or a large ligand, or was on Mo or a compound.", "That check is of clean faces. Among spectators only two values were checked, water's binding among O on Ru and CO's barrier to burning among O on Rh (with 0.44 of a layer, against the measured 0.5), and the mean absolute error was 0.18 eV (20% of the mean size) in rev-vdW-DF2, 0.33 (37%) in r²SCAN+rVV10, 0.18 (21%) in optB88-vdW and 0.27 (30%) in RPBE. These are too few for a pass.", "A lower arrangement may exist. A fragment that is no step's reactant has seldom had such a start.", "Of 161 random states and tops on covered faces, a search twice as long from another seed found one lower by over 0.1 eV for 29 (18%), by 1.12 eV at most, and only a higher one for 25. It found one for 1 of the 2 that had none.", "In 14 random cases with no spin in the narrower cells, VASP's r²SCAN+rVV10 gave the saddles' heights over their two ends within 0.008 eV of this program's on average (1.0% of their mean size), and 0.04 eV at worst."], "search": "The learned potential PET-MAD relaxed 112 starts, and then 64 changes to the lowest. Another learned potential relaxed the lowest again, with more starts. DFT relaxed 3 of the proposed structures.", "reaction": "2 HCl(g) + SiH4(g) → SiHCl2* + 2.5 H2(g)", "its_energy_eV": {"covered": {"rev-vdW-DF2": -2.69, "r²SCAN+rVV10": -2.99, "optB88-vdW": -2.75, "RPBE": -1.9, "range": "1.09 eV, 42% of their mean size (0.30 eV without RPBE)", "signs": "agree"}, "clean": {"rev-vdW-DF2": -3.38, "r²SCAN+rVV10": -3.76, "optB88-vdW": -3.24, "RPBE": -2.33}}, "rise_from_the_clean_face_eV": {"rev-vdW-DF2": 0.69, "r²SCAN+rVV10": 0.77, "optB88-vdW": 0.48, "RPBE": 0.43, "range": "0.34 eV, 57% of their mean size (0.29 eV without RPBE)", "signs": "agree"}, "in_rev-vdW-DF2": {"bonded": "Si to 1 Si", "bonded_on_the_clean_face": "Si to 3 Ni; H to 1 Ni; Cl to 1 Ni", "bonds_to_the_slab_Å": {"Si2–Si(l)": [2.35]}, "own_bonds_Å": {"Cl1–Si2": 2.07, "Si2–H3": 1.49, "Si2–Cl4": 2.08}, "bader_charge_e": -0.15, "bader_charges_e": {"Cl1": -0.74, "Si2": 1.95, "H3": -0.63, "Cl4": -0.74}, "work_function_eV": {"the_layer_alone": 4.92, "with_it": 4.99}, "wavenumbers_cm-1": "24 35 43 101 104 189 295 481 527 700 739 2159", "structure_Å": "Cl1 0.00 0.00 5.02; Si2 -0.40 1.45 3.60; H3 -1.70 2.07 3.97; Cl4 1.05 2.94 3.75; Si(l) -0.20 0.45 1.48"}, "doubts": ["Some of these results are doubtful; see the notes after them."], "notes_on_the_results": {"doubts": ["SiHCl2* moves an atom of the slab or the layer by 0.83 Å, so it doesn't simply lie on the face as that was cut."]}, "run_times": ["a search for a fragment's layers with the learned potential PET-MAD (97 atoms): 3,870 s on 16 vCPUs (AMD EPYC).", "anneals by molecular dynamics, and relaxations with a learned potential, and not DFT (86 atoms): 100 s on one shared H100.", "relaxations with a learned potential, and not DFT, 2 runs (86 to 90 atoms): 1 to 19 s each on one shared H100.", "rev-vdW-DF2 relaxation of a slab in our DFT code, 8 runs (86 to 90 atoms): 56 to 142 s each on 16 vCPUs (AMD EPYC, Intel Xeon).", "rev-vdW-DF2 single point on a slab in our DFT code, with a search for lower electronic states, 4 runs (86 to 90 atoms): 45 to 583 s each on 16 vCPUs (AMD EPYC, Intel Xeon).", "a search for a fragment's poses with the learned potential PET-MAD (90 atoms): 576 s on 16 vCPUs (Intel Xeon).", "r²SCAN+rVV10 single point on a slab in our DFT code, with a search for lower electronic states, 2 runs (86 to 90 atoms): 115 to 218 s each on 16 vCPUs (AMD EPYC, Intel Xeon).", "optB88-vdW single point on a slab in our DFT code, with a search for lower electronic states, 2 runs (86 to 90 atoms): 66 to 97 s each on 16 vCPUs (Intel Xeon).", "RPBE single point on a slab in our DFT code, with a search for lower electronic states, 2 runs (86 to 90 atoms): 39 to 58 s each on 16 vCPUs (AMD EPYC).", "rev-vdW-DF2 force constants of an adsorbate by finite differences in our DFT code (90 atoms): 391 s on 16 vCPUs (AMD EPYC)."]}